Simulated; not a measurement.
{"formula": "Eu", "space_group": "Im-3m", "property": "sound speeds, the Debye temperature, and rough estimates of the thermal conductivity", "method": {"name": "Christoffel's equation for sound, starting from the crystal as relaxed in vdW-DF2", "program": "VASP 6.6.1", "run_in": "vdW-DF2", "by_quantity": ["Debye temperature, longitudinal speed of sound, transverse speed of sound: vdW-DF2, from the elastic constants"], "in_general": "The elastic constants, from strained cells in the ground state's own method, give the speeds and the Debye temperature. Cahill's model gives the conductivity of a glass, and Slack's formula a rough one for the crystal, with no scattering calculated and the anharmonicity guessed from Poisson's ratio. In our test on 51 measured crystals, with r²SCAN's elastic constants, Slack's was typically off by a factor of 2.6, either way. The ground state's own program gives the stresses. Our own scripts fit the elastic constants to them, and apply the published formulas.", "as_run": ["These figures are from a single magnetic domain's constants, so the speeds along each axis depend on which domain that is."]}, "structure": {"cell": {"a": 4.429}, "sites": [["Eu", "2a", 0, 0, 0]], "relaxed_in": "vdW-DF2", "starting_structure": "a measured one from the Crystallography Open Database"}, "values": {"longitudinal_sound_speed_of_a_polycrystal_in_km/s": 2.14, "shear_sound_speed_of_a_polycrystal_in_km/s": 1.21, "Debye_mean_of_the_sound_speeds_in_km/s": 1.26, "highest_sound_speed_in_any_direction_in_km/s": 2.6, "lowest_sound_speed_in_any_direction_in_km/s": 0.59, "acoustic_impedance_of_a_polycrystal_in_MRayl": 12.5, "Debye_temperature_from_the_elastic_constants_in_K": 107, "least_lattice_thermal_conductivity_at_300_K_by_Cahill's_model_in_W/(m_K)": 0.2, "lattice_thermal_conductivity_at_300_K_by_Slack's_formula_in_W/(m_K)": null}, "notes_on_the_results": {"notes": ["Sound, from the elastic constants by VASP's vdW-DF2: in a polycrystal 2.14 km/s lengthwise and 1.21 in shear, from a bulk modulus of 15.4 GPa, a shear modulus of 8.5 GPa and a density of 5.81 g/cm³. Its acoustic impedance is 12.5 MRayl.", "The three waves' speeds in km/s are 1.86, 1.75 and 1.71 along a; 1.80, 1.74 and 1.73 along b. Over all directions they range from 0.59 to 2.60.", "Debye temperature: 107 K, from a mean speed of 1.26 km/s, which is over the single crystal's directions and weights the slowest waves most.", "Cahill's model gives 0.20 W/(m K) at 300 K for the conductivity that its lattice would have as a glass, which is roughly the least that it could have.", "In vdW-DF2 it is a metal, whose electrons carry and scatter heat, so Slack's estimate is left out.", "Its magnetic order has less symmetry than the crystal. These figures are from a single magnetic domain's constants, so the speeds along each axis depend on which domain that is."]}, "run_times": {"this_calculation": ["The learned potential PET-OMat, finite-difference Hessian to precondition DFT's relaxation, 7 runs (4 atoms): 8 to 9 s each on 4 vCPUs (AMD EPYC), summing to 58 s.", "VASP, vdW-DF2 relaxation in a fixed cell for the elastic constants, 7 runs (4 atoms, 2,166 k-points, spin-polarised): from 39 min to 1.8 h (both of those: 2 steps) on 16 vCPUs, summing to 8.0 h.", "Together these used 128 vCPU-hours."]}}